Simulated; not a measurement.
{"formula": "Ir5Ga3", "space_group": "Cmmm", "property": "plasma frequency and Fermi velocity", "method": {"name": "r²SCAN", "program": "The DFT code and BoltzTraP2 26.3.1", "known_error": "In our tests on 28 metals, its plasma frequencies missed the measured ones by 13% in the median and were mostly too high, most of all in the magnets Fe and FeSn, at 1.7 and 2.6 times the measured."}, "notes": ["BoltzTraP2 interpolated the bands from 2041 irreducible k-points. The sums over the Fermi surface are at 300 K, without spin–orbit coupling. The plasma frequency is Drude's, unscreened. All electrons are taken to have one mean free path λ, which isn't calculated. Correlations that make electrons heavier are left out."], "values": {"plasma_frequency_eV": 4.18, "rms_fermi_velocity_1e5_m_per_s": 4.05, "resistivity_times_mean_free_path_1e-16_ohm_m2": 12.6, "lowest_plasma_frequency_eV": 3.39, "highest_plasma_frequency_eV": 4.68, "resistivity_times_mean_free_path_along_best_axis_1e-16_ohm_m2": 9.51, "resistivity_times_mean_free_path_along_worst_axis_1e-16_ohm_m2": 18.5}, "structure": {"cell": {"a": 6.954, "b": 8.157, "c": 3.978}, "sites": [["Ir", "2a", 0, 0, 0], ["Ir", "4e", 0.25, 0.25, 0], ["Ir", "4h", 0.2791, 0, 0.5], ["Ga", "2b", 0.5, 0, 0], ["Ga", "4j", 0, 0.2236, 0.5]], "relaxed_in": "r²SCAN", "starting_structure": "a calculated one from the Alexandria database"}, "ground_state": {"method": "r²SCAN", "program": "dft", "energy_above_hull_meV_per_atom": 92, "magnetic_order": "none"}, "notes_on_the_results": {"notes": ["The plasma frequency is 4.68 eV along a, 4.35 along c and 3.39 along b, with a root mean square of 4.18. On their own k-mesh, these sums have 0.57 states per eV and atom at the Fermi level.", "The resistivity times λ is 9.51 × 10⁻¹⁶ Ω m² along a, 12.7 along c and 18.5 along b, with a harmonic mean of 12.6."]}, "run_times": {"this_property": ["r²SCAN single point with band energies (8 atoms, 384 k-points, bands at 128 k-points): 22 s on 4 vCPUs (Intel Xeon).", "r²SCAN single point with band energies, 7 runs (8 atoms, 384 k-points): from 8 s (bands at 1,020 k-points) to 35 s (bands at 1,021 k-points) on 16 vCPUs, summing to 2.1 min.", "BoltzTraP2, band interpolation and Boltzmann transport, 4 runs (8 atoms, 6 bands): from 4 s (128 irreducible k-points) to 24 s (2,041 irreducible k-points) on 4 vCPUs (AMD EPYC), summing to 40 s.", "Together these used 38 vCPU-minutes."]}}